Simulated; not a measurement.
{"formula": "C6H8O4Zn", "space_group": "P-1", "property": "electric field gradients and quadrupole couplings", "method": {"name": "r²SCAN+rVV10", "program": "dft", "known_error": "In our tests on 74 crystals, 83 quadrupole couplings of various elements lay typically 10% from the measured ones, and within 25% four times in five, though small ones can be far off."}, "notes": ["The gradients are for atoms at rest. Vzz is the tensor's principal value of largest size. A coupling is the size of eQVzz/h, for the isotope's tabulated quadrupole moment Q (Stone, IAEA, INDC(NDS)-0833, 2021). A site's number counts its element's sites in the structure's order.", "Our tests had no ²H. Where water or a CH₃, NH₃ or NH₄ group turns, a measured coupling is an average, and can be far smaller.", "The remaining notes are on the crystal's structure and ground state.", "Another structure of this formula may hold other molecules, as an isomer does, and then isn't a form of the same compound.", "The gap in r²SCAN+rVV10 is typically 20 to 30% too narrow, by our tests."], "caution": "Some of these results are doubtful; see the notes after them.", "structure": {"cell": {"a": 4.813, "b": 6.594, "c": 11.42, "alpha": 106.17, "beta": 94.13, "gamma": 94.55}, "sites": [["Zn", "2i", 0.2445, 0.2034, 0.0883], ["H", "2i", 0.0859, 0.8032, 0.3346], ["H", "2i", 0.0866, 0.8377, 0.6154], ["H", "2i", 0.1971, 0.4491, 0.5663], ["H", "2i", 0.2551, 1.0009, 0.5372], ["H", "2i", 0.4333, 0.9569, 0.6683], ["H", "2i", 0.4989, 0.3118, 0.5633], ["H", "2i", 0.5087, 0.3539, 0.7851], ["H", "2i", 0.5209, 0.5831, 0.6439], ["C", "2i", 0.0496, 0.1223, 0.827], ["C", "2i", 0.1137, 0.174, 0.7097], ["C", "2i", 0.1933, 0.5639, 0.8187], ["C", "2i", 0.2304, 0.9803, 0.6275], ["C", "2i", 0.3149, 0.3761, 0.7367], ["C", "2i", 0.3867, 0.4334, 0.6206], ["O", "2i", 0.0694, 0.4508, 0.1783], ["O", "2i", 0.1678, 0.0022, 0.1788], ["O", "2i", 0.2219, 0.2008, 0.9199], ["O", "2i", 0.3469, 0.7313, 0.8766]], "relaxed_in": "r²SCAN+rVV10", "starting_structure": "a measured one from the Crystallography Open Database"}, "values": {"sites": {"Zn": {"Vzz_1e21_V_per_m2": -3.47, "asymmetry": 0.68, "Vzz_axis": "at 18° to its shortest bond (to O)", "isotope": "67Zn", "quadrupole_coupling_size_MHz": 10.2, "highest_NQR_line_MHz": 2.85}, "H1": {"Vzz_1e21_V_per_m2": 2.72, "asymmetry": 0.02, "isotope": "2H", "quadrupole_coupling_size_MHz": 0.188, "highest_NQR_line_MHz": 0.142}, "H2": {"Vzz_1e21_V_per_m2": 2.81, "asymmetry": 0.03, "isotope": "2H", "quadrupole_coupling_size_MHz": 0.194, "highest_NQR_line_MHz": 0.147}, "H3": {"Vzz_1e21_V_per_m2": 2.79, "asymmetry": 0.03, "isotope": "2H", "quadrupole_coupling_size_MHz": 0.193, "highest_NQR_line_MHz": 0.146}, "H4": {"Vzz_1e21_V_per_m2": 2.83, "asymmetry": 0.03, "isotope": "2H", "quadrupole_coupling_size_MHz": 0.195, "highest_NQR_line_MHz": 0.148}, "H5": {"Vzz_1e21_V_per_m2": 2.69, "asymmetry": 0.03, "isotope": "2H", "quadrupole_coupling_size_MHz": 0.186, "highest_NQR_line_MHz": 0.141}, "H6": {"Vzz_1e21_V_per_m2": 2.83, "asymmetry": 0.03, "isotope": "2H", "quadrupole_coupling_size_MHz": 0.196, "highest_NQR_line_MHz": 0.148}, "H7": {"Vzz_1e21_V_per_m2": 2.65, "asymmetry": 0.05, "isotope": "2H", "quadrupole_coupling_size_MHz": 0.183, "highest_NQR_line_MHz": 0.14}, "H8": {"Vzz_1e21_V_per_m2": 2.8, "asymmetry": 0.03, "isotope": "2H", "quadrupole_coupling_size_MHz": 0.194, "highest_NQR_line_MHz": 0.147}, "C1": {"Vzz_1e21_V_per_m2": 4.14, "asymmetry": 0.61}, "C2": {"Vzz_1e21_V_per_m2": -0.67, "asymmetry": 0.67}, "C3": {"Vzz_1e21_V_per_m2": 4.22, "asymmetry": 0.54}, "C4": {"Vzz_1e21_V_per_m2": 1.01, "asymmetry": 0.35}, "C5": {"Vzz_1e21_V_per_m2": -1.13, "asymmetry": 0.4}, "C6": {"Vzz_1e21_V_per_m2": 0.84, "asymmetry": 0.38}, "O1": {"Vzz_1e21_V_per_m2": -10.7, "asymmetry": 0.91, "isotope": "17O", "quadrupole_coupling_size_MHz": 6.6, "highest_NQR_line_MHz": 1.77}, "O2": {"Vzz_1e21_V_per_m2": -11.1, "asymmetry": 0.99, "isotope": "17O", "quadrupole_coupling_size_MHz": 6.87, "highest_NQR_line_MHz": 1.82}, "O3": {"Vzz_1e21_V_per_m2": -11.3, "asymmetry": 0.94, "isotope": "17O", "quadrupole_coupling_size_MHz": 7.01, "highest_NQR_line_MHz": 1.87}, "O4": {"Vzz_1e21_V_per_m2": -10.9, "asymmetry": 0.99, "isotope": "17O", "quadrupole_coupling_size_MHz": 6.73, "highest_NQR_line_MHz": 1.78}}}, "ground_state": {"method": "r²SCAN+rVV10", "program": "dft", "energy_above_hull_meV_per_atom": 102, "magnetic_order": "none"}, "notes_on_the_results": {"notes": ["Where the asymmetry is near 1, Vzz's sign and axis say little.", "The remaining notes are on the crystal's structure and ground state.", "Another structure of this formula, a measured one (COD 4106603) in space group P2/c, lies 7 meV per atom below the crystal."]}, "run_times": {"this_property": ["r²SCAN+rVV10 single point with electric field gradients (38 atoms, 120 k-points): 14 s on 16 vCPUs (AMD EPYC)."]}}